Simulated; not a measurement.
{"formula": "Zr3Fe2Rh", "space_group": "P4/mmm", "property": "relaxed structure and formation energy", "method": {"name": "r²SCAN", "program": "dft", "known_error": "On magnetic metals in our tests, it missed measured formation enthalpies by 0.08 eV per atom and volumes by 2% on average. Its competing phases and elements may have used any of our builds. Put on one zero, their energies agreed within 0.13 meV per atom in nine of ten, but about one magnetic run in fifty ended in another state."}, "notes": ["A learned potential took the relaxation's first steps, and DFT finished it. No distortion of lower symmetry was looked for, except any that an order of spins or orbitals brings, so the crystal may be unstable against one.", "The hull is built from a list of measured and predicted phases of these elements, in the same method. Most of those were relaxed by a learned potential and then loosely by DFT, which in a few left the potential's cell as it was.", "In our tests the cohesive energies of 22 transition metals missed by 0.4 eV per atom on average, and a compound carries its elements' errors in proportion.", "The states at the Fermi level are averaged over about 0.1 eV.", "A label such as Zr1 counts that element's sites, in the structure's order.", "The formation energy is relative to ω-Zr (lower in r²SCAN than its usual form), ferromagnetic bcc Fe and fcc Rh.", "Our list of phases has no other structure of this formula, so none was compared.", "r²SCAN puts the magnetic metals Cr, Fe and Co too low in energy beside many of their compounds, so one that has been made can seem unstable, most of all where that element is among its competing phases. In our tests, the formation energies of CoSb, Co₂P, Zr₂Co, HfCo₂, FeGe, FeSi and Cr₃Si lay about 0.1 to 0.2 eV per atom above measured ones, but those of Pt's alloys with Cr or Fe (CrPt₃, FePt, FePt₃ and Fe₃Pt) lay about as far below.", "r²SCAN can give a metal moments that are too large, or that the real one lacks, and can choose the wrong order."], "structure": {"cell": {"a": 3.222, "c": 9.722}, "sites": [["Zr", "1a", 0, 0, 0], ["Zr", "2g", 0, 0, 0.3253], ["Fe", "2h", 0.5, 0.5, 0.1695], ["Rh", "1d", 0.5, 0.5, 0.5]], "relaxed_in": "r²SCAN", "before_relaxation": {"source": "a calculated one from the Alexandria database", "space_group": "P4/mmm", "cell": {"a": 3.22, "c": 9.703}, "sites": [["Zr", "1a", 0, 0, 0], ["Zr", "2g", 0, 0, 0.3241], ["Fe", "2h", 0.5, 0.5, 0.1672], ["Rh", "1d", 0.5, 0.5, 0.5]]}}, "values": {"formation_energy_eV_per_atom": -0.326, "energy_above_hull_meV_per_atom": 70, "cohesive_energy_eV_per_atom": 5.63, "band_gap_eV": 0.0, "states_at_fermi_level_per_eV_per_atom": 0.57, "unenhanced_sommerfeld_coefficient_mJ_per_K2_per_mol_of_atoms": 1.35, "density_g_per_cm3": 8.03, "volume_Å3_per_atom": 16.83, "magnetic_order": "ferromagnetic", "kind_of_order_is_decided_in_this_method": true, "net_moment_μB_per_formula_unit": 1.23, "dimensions_of_bonding": 3, "is_polar": false, "nearest_neighbours_Å": {"Zr–Fe": 2.74, "Zr–Rh": 2.84}, "neighbours": {"Zr1": "8 Fe at 2.81 Å and 6 Zr (2 at 3.16 and 4 at 3.22 Å)", "Zr2": "4 Fe at 2.74 Å, 4 Rh at 2.84 Å and 6 Zr (1 at 3.16, 4 at 3.22 and 1 at 3.40 Å)", "Fe": "8 Zr (4 at 2.74 and 4 at 2.81 Å), 1 Rh at 3.21 Å and 5 Fe (4 at 3.22 and 1 at 3.30 Å)", "Rh": "8 Zr at 2.84 Å, 2 Fe at 3.21 Å and 4 Rh at 3.22 Å"}, "lowest_mixture_of_other_formulas": [{"formula": "ZrFe2", "space_group": "Fd-3m", "share_of_atoms": 0.5, "formation_energy_eV_per_atom": -0.199, "structure_is_from": "the Materials Project"}, {"formula": "Zr2Rh", "space_group": "I4/mmm", "share_of_atoms": 0.5, "formation_energy_eV_per_atom": -0.591, "structure_is_by_analogy": true}], "energy_above_that_mixture_meV_per_atom": 70}, "notes_on_the_results": {"notes": ["The Zr₂Rh in the mixture lies 7 meV per atom below a measured form, which is in space group I4/mcm (COD 1524522)."]}, "run_times": {"relaxation_and_ground_state": ["The learned potential PET-OMat, first guess at the structure, which DFT may not use (6 atoms): 14 s on 4 vCPUs (AMD EPYC).", "r²SCAN single point, 3 runs (6 atoms, spin-polarised): from 21 s (100 k-points) to 38 s (324 k-points, light settings) on 4 vCPUs (Intel Xeon), summing to 94 s.", "r²SCAN relaxation, 6 runs (spin-polarised): from 8 s (6 atoms, 384 k-points, 6 steps) to 87 s (12 atoms, 484 k-points, 4 steps) on 16 vCPUs, summing to 2.5 min.", "r²SCAN single point, 21 runs: from 8 s (6 atoms, 324 k-points, light settings) to 73 s (12 atoms, 200 k-points, spin-polarised, light settings) on 4 vCPUs (Intel Xeon), summing to 13 min.", "r²SCAN single point, 2 runs (spin-polarised): 30 s (12 atoms, 484 k-points) and 31 s (24 atoms, 96 k-points, light settings) on 16 vCPUs (Intel Xeon).", "r²SCAN single point with band energies (6 atoms, 968 k-points, bands at 211 k-points, spin-polarised): 7 s on 16 vCPUs (AMD EPYC).", "Together these used 1.9 vCPU-hours."]}}